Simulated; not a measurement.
{"molecule": "WCp", "what": "The cross section and rate for the ionisation of (cyclopentadienyl)tungsten by electrons, with its polarisability, in the gas", "formula": "C5H5W", "ligands": {"Cp": "cyclopentadienyl"}, "about": "Each species is calculated as one molecule in vacuum, in its lowest form found. Molecules are chosen to fill series, and some have never been made.", "series": ["The ions of MCp, in the gas", "The ions of WX, in the gas", "The ions of WCpHₙ, in the gas", "The ions of WCp(CO)ₙ, in the gas"], "method": {"structure": "The lowest form found of the neutral, a quartet, from starts that the learned potential OrbMol-v2 proposed. It was relaxed in ωB97X-D3(BJ), in PySCF.", "cross_section": "The binary-encounter-Bethe (BEB) model of Kim and Rudd (Phys. Rev. A 50, 3954), a formula with no fitted constant, on the binding and kinetic energies of Hartree–Fock orbitals from PySCF 2.15.1. Those are in def2-TZVP. The level with the largest share (98%) of the orbital that ωB97X-D3(BJ)'s ion lacks is moved to ωB97M-V's vertical ionisation energy, as is any that lies above that, and the others keep Hartree–Fock's energies, which are often too deep. The rates depend strongly on those levels, so they're rougher than the peak. It's the total over all the ions that a collision gives, but leaves out excitation followed by autoionisation. Orbitals of like energies are listed together. Atoms beyond Ne have that basis uncontracted, and SBKJC core potentials, after Huo and Kim (Chem. Phys. Lett. 319, 576). Ionisation from those cores is left out.", "on_G₀W₀'s_levels": "The same sum, on ωB97X-D3(BJ)'s orbitals in that basis, with their binding energies from PySCF's G₀W₀ (density-fitted, by analytic continuation), and with no level moved. Each estimates a band of the photoelectron spectrum, without spin–orbit coupling, though beyond about 20 eV a real band often breaks up into satellites. Levels that DFT puts deeper than 40 eV only keep DFT's energies, and are marked so. A level's make-up is Löwdin's, in the free atoms' orbitals. Each spin has levels of its own, which only roughly stand for the ion's multiplets.", "dipole_and_polarisability": "ωB97M-V without its VV10 term, in PySCF, with all electrons in x2c-TZVPPall and diffuse functions. The polarisability is the electronic part alone, from the dipole in small static fields."}, "checks_against_measurements": ["On 1 measured peak cross section of a transition metal's compound, BEB on Hartree–Fock's levels is off by 0.30 Å² (2.0%), but that is too few to judge. BEB on G₀W₀'s levels is off by 9.7%.", "The rates, and the cross sections away from the peak, aren't checked.", "On 23 measured first photoelectron bands of transition metals' compounds (mostly closed shells), G₀W₀ is off by a mean of 0.25 eV (2.6%) and at most 0.7 eV, which passes the limit of 5% that was set beforehand. Their deeper levels aren't checked.", "On 16 measured polarisabilities (of hydrides, halides, three metallocenes and OsO4), ωB97M-V is off by a mean of 0.31 Å³ (3.6%), which passes the limit of 6% that was set beforehand, as do its trends. It had no case like this one, so this counts as unchecked."], "doubts": ["Some of these results are doubtful; see the notes after them."], "vertical_ionisation_energy_eV": {"ωB97M-V": 6.05, "PBE0-D3(BJ)": 6.18, "r²SCAN-D4": 6.24, "B2GP-PLYP-D3(BJ)": 6.1, "CCSD(T)": 6.19}, "Hartree–Fock_orbitals_[binding_eV,kinetic_eV,electrons]": [[6.4, 37.7, 1], [6.5, 12.7, 1, "moved to the ionisation energy"], [8.3, 40.6, 1], [8.8, 42.9, 1], [9.4, 42.2, 1], [10.2, 31.9, 3], [10.3, 32.2, 1], [14.5, 36.1, 2], [14.8, 27.1, 2], [14.8, 36.6, 2], [15.7, 33.3, 4], [19.7, 26.3, 2], [20.6, 35.6, 4], [26.6, 41.2, 4], [32.2, 39.1, 2], [50.8, 50.0, 3], [54.2, 49.0, 3], [91.3, 36.7, 1], [93.7, 36.2, 1], [306.0, 435.9, 10]], "BEB_cross_section_Å²": {"8 eV": 1.01, "10 eV": 2.24, "12 eV": 3.88, "15 eV": 5.99, "20 eV": 9.43, "30 eV": 14.0, "50 eV": 17.2, "70 eV": 17.5, "100 eV": 16.7, "200 eV": 12.9, "500 eV": 7.47, "1000 eV": 4.5}, "its_peak": {"eV": 65, "Å²": 17.6}, "BEB_rate_coefficient_for_Maxwellian_electrons_m³_per_s": {"kT = 2 eV": {"value": 2.7e-15, "with_the_methods'_highest_and_lowest_ionisation_energies": [2.5e-15, 2.7e-15]}, "kT = 3 eV": {"value": 1.2e-14, "with_the_methods'_highest_and_lowest_ionisation_energies": [1.1e-14, 1.2e-14]}, "kT = 5 eV": {"value": 4.5e-14, "with_the_methods'_highest_and_lowest_ionisation_energies": [4.4e-14, 4.5e-14]}, "kT = 10 eV": {"value": 1.6e-13, "with_the_methods'_highest_and_lowest_ionisation_energies": [1.6e-13, 1.6e-13]}}, "on_G₀W₀'s_levels": {"G₀W₀_levels_[binding_eV,kinetic_eV,electrons,make-up]": [[6.1, 38.7, 1, "77% W 5d, 21% C 2p"], [6.4, 14.6, 1, "76% W 6s"], [7.1, 39.9, 1, "83% W 5d"], [7.2, 42.0, 1, "89% W 5d"], [7.6, 41.0, 1, "88% W 5d"], [9.8, 33.8, 2, "81% C 2p"], [10.1, 34.2, 2, "78% C 2p"], [13.4, 36.9, 3, "78% C 2p"], [13.5, 29.4, 1, "83% C 2p"], [13.6, 37.2, 1, "77% C 2p"], [13.8, 30.0, 1, "77% C 2p"], [14.3, 33.0, 4, "72% C 2p, 21% H 1s"], [17.9, 26.7, 2, "54% C 2p, 29% H 1s"], [18.4, 36.6, 4, "47% C 2p, 26% C 2s"], [22.9, 42.1, 4, "54% C 2s, 28% C 2p"], [27.3, 39.5, 2, "61% C 2s, 24% C 2p"], [46.9, 50.0, 3, "98% W 5p", "DFT's"], [48.3, 49.5, 3, "98% W 5p", "DFT's"], [83.3, 37.1, 2, "97% W 5s", "DFT's"], [280.1, 435.4, 10, "99% C 1s", "DFT's"]], "BEB_cross_section_Å²": {"8 eV": 1.12, "10 eV": 2.76, "12 eV": 4.6, "15 eV": 7.15, "20 eV": 11.1, "30 eV": 16.3, "50 eV": 19.7, "70 eV": 20.0, "100 eV": 18.9, "200 eV": 14.5, "500 eV": 8.33, "1000 eV": 5.01}, "its_peak": {"eV": 63, "Å²": 20.0}, "BEB_rate_coefficient_for_Maxwellian_electrons_m³_per_s": {"kT = 2 eV": 3.1e-15, "kT = 3 eV": 1.3e-14, "kT = 5 eV": 5.3e-14, "kT = 10 eV": 1.9e-13}, "agreement": "Its first level, at 6.07 eV, is 1% below ωB97M-V's vertical ionisation energy without its spin–orbit shift. Its peak is 14% above that on Hartree–Fock's levels, and its rate at kT = 3 eV is 17% above theirs."}, "in_ωB97M-V": {"dipole_moment_D": 1.56, "mean_polarisability_Å³": 18.2}, "atoms_in_ωB97X-D3(BJ)_Å": "W 0.000 0.000 0.000; C -0.823 0.715 1.988; C -0.719 -0.688 2.108; C 0.622 -1.075 1.872; C 1.400 0.117 1.620; C 0.482 1.247 1.690; H -1.733 1.287 2.087; H -1.548 -1.366 2.254; H 0.998 -2.087 1.890; H 2.474 0.168 1.528; H 0.748 2.292 1.649", "notes_on_the_results": {"doubts": ["The sextet of WCp lies too close to its quartet to be sure of its spin.", "WCp keeps 1 imaginary mode, of up to 73i cm⁻¹, which pushing the atoms that way didn't remove."]}, "run_times": ["ωB97X-D3(BJ) relaxations of a neutral species, with its vibrations, and its single points in four functionals and with spin–orbit coupling, and its ions at that structure, its Hartree–Fock orbitals and its dipole in small fields, in PySCF (11 atoms): 2,002 s on 8 vCPUs (Intel Xeon).", "ωB97X-D3(BJ) single points of a neutral and its cation, with the neutral's Hartree–Fock orbitals and G0W0 levels, in PySCF (11 atoms): 83 s on 8 vCPUs (Intel Xeon)."]}